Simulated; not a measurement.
{"formula": "Y2Ru2In", "space_group": "P4/mbm", "property": "electric field gradients and quadrupole couplings", "method": {"name": "r²SCAN", "program": "dft", "known_error": "In our tests on 74 crystals, 83 quadrupole couplings of various elements lay typically 10% from the measured ones, and within 25% four times in five, though small ones can be far off."}, "notes": ["The gradients are for atoms at rest. Vzz is the tensor's principal value of largest size. A coupling is the size of eQVzz/h, for the isotope's tabulated quadrupole moment Q (Stone, IAEA, INDC(NDS)-0833, 2021).", "Spin–orbit coupling is left out, which can move the gradients at and beside In. In our tests it moved some heavy elements' by next to nothing, and Bi's in Bi₂Se₃ by over half."], "caution": "Some of these results are doubtful; see the notes after them.", "structure": {"cell": {"a": 7.061, "c": 4.257}, "sites": [["Y", "4g", 0.1783, 0.6783, 0], ["Ru", "4h", 0.3766, 0.8766, 0.5], ["In", "2b", 0, 0, 0.5]], "relaxed_in": "r²SCAN", "starting_structure": "a calculated one from the Alexandria database"}, "values": {"sites": {"Y": {"Vzz_1e21_V_per_m2": 6.75, "asymmetry": 0.91}, "Ru": {"Vzz_1e21_V_per_m2": -6.78, "asymmetry": 0.71, "isotope": "101Ru", "quadrupole_coupling_size_MHz": 75.4, "highest_NQR_line_MHz": 20.9}, "In": {"Vzz_1e21_V_per_m2": 16.5, "asymmetry": 0.0, "Vzz_axis": "along c", "isotope": "115In", "quadrupole_coupling_size_MHz": 307, "highest_NQR_line_MHz": 51.2}}}, "ground_state": {"method": "r²SCAN", "program": "dft", "energy_above_hull_meV_per_atom": 58, "magnetic_order": "none"}, "notes_on_the_results": {"notes": ["By Löwdin's projections, In's p orbital along the axis of Vzz holds 0.74 electrons, and the two across it 0.85 each on average. These counts move charge from anions to cations, so they compare only between sites with like neighbours, and to about 0.03 electron. In our tests an imbalance of under 0.2 electron followed the gradient poorly.", "At Y and Ru, a coarser mesh of k-points may change the gradient by up to a quarter, or by 0.04 × 10²¹ V/m² where it is small.", "Where the asymmetry is near 1, Vzz's sign and axis say little."]}, "run_times": {"this_property": ["r²SCAN single point with electric field gradients (10 atoms, 1,944 k-points): 31 s on 16 vCPUs (Intel Xeon).", "r²SCAN single point with electric field gradients (10 atoms, 882 k-points): 37 s on 4 vCPUs (Intel Xeon).", "r²SCAN single point (10 atoms, 400 k-points): 36 s on 4 vCPUs (Intel Xeon).", "Together these used 13 vCPU-minutes."]}}